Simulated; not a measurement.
{"formula": "Bi2CuSnSe5", "space_group": "Cmc2_1", "property": "orbital make-up of the electronic states", "method": {"name": "r²SCAN+rVV10, with Löwdin's projections of the states", "program": "our DFT code", "known_error": "In our tests on 61 crystals, our DFT code and VASP agreed within 0.05 eV on a centre and 1 point on a share nine times in ten, but another choice of orbitals often changes a share by 10 to 60% of itself, and typically moves a centre by 0.1 eV, or by 0.3 for an early metal's d and 0.7 for a metal's p."}, "notes": ["Our DFT code projects the states on free atoms' orbitals, made orthogonal by Löwdin's method, and our own script averages over energy, so counts and shares are approximate.", "A shell's centre is the mean energy of the middle 80% of its filled states, over all its element's atoms, and its marks are the means around their 10% and 90% points. Its count includes its share of the bonds, so a formally empty shell has one too.", "Energies are from the Fermi level, and states are counted down to −12 eV, or −17 for Bi 6s, Bi 6p, Sn 5s, Sn 5p and Se 4p. A shell may have gaps between its marks, so its centre is a mean and needn't be a level. Weight in a distant band can pull a mark far out, and the centre too.", "Densities of states are of both spins, and are converged to about 5%, except beside narrow peaks and in dips. Those at the Fermi level are averaged over about 0.1 eV, so beside a steep edge they take in its tail.", "The rest of the states lies in shells that aren't named, such as most elements' outer s, or in no orbital, as between the atoms. Most metals' empty p shells aren't projected on, so their neighbours' counts and shares take in part of that weight.", "These states are calculated without spin–orbit coupling, which would split Bi 6p, Se 4p and Sn 5p.", "The remaining notes are on the crystal's structure and ground state.", "r²SCAN+rVV10 puts Cu's and Ag's filled d levels too high, so such a compound's gap is typically 0.6 to 1.1 eV too narrow, and can close."], "caution": "The crystal's structure or ground state is in some doubt; see the notes after the results.", "structure": {"cell": {"a": 4.035, "b": 17.877, "c": 12.847}, "sites": [["Bi", "4a", 0, 0.0968, 0], ["Bi", "4a", 0, 0.1426, 0.4282], ["Cu", "4a", 0, 0.496, 0.7296], ["Sn", "4a", 0, 0.1998, 0.7335], ["Se", "4a", 0, 0.0492, 0.7935], ["Se", "4a", 0, 0.2874, 0.0868], ["Se", "4a", 0, 0.2951, 0.3934], ["Se", "4a", 0, 0.3639, 0.7722], ["Se", "4a", 0, 0.492, 0.0439]], "relaxed_in": "r²SCAN+rVV10", "starting_structure": "a calculated one from the Alexandria database"}, "values": {"filled_shells": {"Bi 6s": {"electrons_per_atom": 1.9, "centre_eV": -11.15, "lower_mark_eV": -14.5, "upper_mark_eV": -5.6}, "Bi 6p": {"electrons_per_atom": 2.4, "centre_eV": null, "lower_mark_eV": null, "upper_mark_eV": -1.7}, "Cu 3d": {"electrons_per_atom": 9.7, "centre_eV": -2.25, "lower_mark_eV": -3.8, "upper_mark_eV": -1.0}, "Sn 5s": {"electrons_per_atom": 1.6, "centre_eV": -6.56, "lower_mark_eV": -10.9, "upper_mark_eV": -0.6}, "Sn 5p": {"electrons_per_atom": 1.9, "centre_eV": null, "lower_mark_eV": null, "upper_mark_eV": -2.0}, "Se 4p": {"electrons_per_atom": 4.6, "centre_eV": -3.25, "lower_mark_eV": -5.9, "upper_mark_eV": -1.1}}, "states_at_the_fermi_level_per_eV_per_atom": 0.28, "mean_states_per_eV_per_atom_in_ranges_from_the_fermi_level": {"−1.5 to 0 eV": 0.54, "−0.3 to 0 eV": 0.3, "0 to 0.3 eV": 0.26, "0 to 1.5 eV": 0.27}, "shares_at_the_fermi_level_percent": {"Se 4p": 56, "Sn 5s": 21, "Bi 6p": 8, "Cu 3d": 6, "Sn 5p": 3, "Bi 6s": 1, "the rest": 5}, "states_at_the_fermi_level_per_eV_per_atom_of_its_element": {"Bi 6s": 0.01, "Bi 6p": 0.1, "Cu 3d": 0.16, "Sn 5s": 0.52, "Sn 5p": 0.07, "Se 4p": 0.28}}, "ground_state": {"method": "r²SCAN+rVV10", "program": "our DFT code", "energy_above_hull_meV_per_atom": 62, "magnetic_order": "none"}, "notes_on_the_results": {"notes": ["Part of Bi 6p lies far down, among the s bands, which pull its lower mark down to −11.0 eV, and can pull its centre too, which comes out at −4.37 eV, so neither is given as a value.", "Part of Sn 5p lies far down, among the s bands, which pull its lower mark down to −13.8 eV, and can pull its centre too, which comes out at −5.30 eV, so neither is given as a value.", "Within 1.5 eV of the Fermi level the density of states, per eV and atom and averaged over about 0.1 eV, is highest (1.09) at −1.10 eV. Within 1.5 eV of the Fermi level it is lowest (0.020) at +0.65 eV.", "The remaining notes are on the crystal's structure and ground state.", "The crystal's relaxation moved far from the starting structure."]}, "run_times": {"this_property": ["Our DFT code, r²SCAN+rVV10 single point with density of states (18 atoms, 243 k-points, 1,445-point k-mesh for the density of states): 4.7 min on 16 vCPUs (AMD EPYC)."]}}